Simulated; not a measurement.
{"formula": "ZnSnAs2", "space_group": "I-42d", "property": "orbital make-up of the electronic states", "method": {"name": "r²SCAN+rVV10, with Löwdin's projections of the states", "program": "our DFT code", "known_error": "In our tests on 61 crystals, our DFT code and VASP agreed within 0.05 eV on a centre and 1 point on a share nine times in ten, but another choice of orbitals often changes a share by 10 to 60% of itself, and typically moves a centre by 0.1 eV, or by 0.3 for an early metal's d and 0.7 for a metal's p."}, "notes": ["Our DFT code projects the states on free atoms' orbitals, made orthogonal by Löwdin's method, and our own script averages over energy, so counts and shares are approximate.", "A shell's centre is the mean energy of the middle 80% of its filled states, over all its element's atoms, and its marks are the means around their 10% and 90% points. Its count includes its share of the bonds, so a formally empty shell has one too.", "In our tests against measurement (in arXiv:1505.05245 and arXiv:2007.11150), r²SCAN put the d states of Zn and Cd 1.6 to 3.2 eV too high.", "Energies are from the valence-band top, and states are counted down to −17 eV. A shell may have gaps between its marks, so its centre is a mean and needn't be a level. Weight in a distant band can pull a mark far out, and the centre too.", "The shares of the highest filled and the lowest empty state are means over any states that are degenerate with them. Those within 0.3 eV can differ, since a flatter band nearby can outweigh that state.", "The rest of the states lies in shells that aren't named, such as most elements' outer s, or in no orbital, as between the atoms. Most metals' empty p shells aren't projected on, so their neighbours' counts and shares take in part of that weight.", "These states are calculated without spin–orbit coupling, which would split Sn 5p.", "The remaining notes are on the crystal's structure and ground state.", "The ground state's two gaps alone don't show whether spin–orbit coupling has inverted the bands."], "caution": "Some of these results are doubtful; see the notes after them.", "structure": {"cell": {"a": 5.84, "c": 11.715}, "sites": [["Zn", "4a", 0, 0, 0], ["Sn", "4b", 0, 0, 0.5], ["As", "8d", 0.2262, 0.25, 0.125]], "relaxed_in": "r²SCAN+rVV10", "starting_structure": "a measured one from the Crystallography Open Database"}, "values": {"filled_shells": {"Zn 3d": {"electrons_per_atom": 10.0, "centre_eV": -7.03, "lower_mark_eV": -7.3, "upper_mark_eV": -6.6}, "Sn 5s": {"electrons_per_atom": 1.3, "centre_eV": -8.15, "lower_mark_eV": -12.3, "upper_mark_eV": -5.1}, "Sn 5p": {"electrons_per_atom": 2.2, "centre_eV": null, "lower_mark_eV": null, "upper_mark_eV": -1.7}, "As 4s": {"electrons_per_atom": 1.7, "centre_eV": -10.96, "lower_mark_eV": -12.3, "upper_mark_eV": -5.2}, "As 4p": {"electrons_per_atom": 4.0, "centre_eV": -2.9, "lower_mark_eV": -6.5, "upper_mark_eV": -1.0}}, "shares_within_0.3_eV_of_the_valence_band_top_percent": {"As 4p": 86, "Sn 5p": 5, "Zn 3d": 3, "As 4s": 1, "the rest": 4}, "shares_within_0.3_eV_of_the_conduction_band_bottom_percent": {"As 4s": 27, "As 4p": 26, "Sn 5s": 24, "Sn 5p": 1, "the rest": 23}, "shares_of_the_highest_filled_state_percent": {"As 4p": 89, "Zn 3d": 3, "Sn 5p": 3, "As 4s": 1, "the rest": 4}, "shares_of_the_lowest_empty_state_percent": {"As 4s": 32, "Sn 5s": 27, "As 4p": 16, "the rest": 26}}, "ground_state": {"method": "r²SCAN+rVV10", "program": "our DFT code", "energy_above_hull_meV_per_atom": 0, "magnetic_order": "none"}, "notes_on_the_results": {"notes": ["Part of Sn 5p lies far down, among the s bands, which pull its lower mark down to −11.4 eV, and can pull its centre too, which comes out at −4.52 eV, so neither is given as a value.", "At the conduction-band bottom the band is so light that few k-points lie near it, so the shares within 0.3 eV of it may be off by 10 points.", "The remaining notes are on the crystal's structure and ground state.", "In r²SCAN+rVV10, a gap as narrow as this crystal's is often half the real one, or less."]}, "run_times": {"this_property": ["Our DFT code, r²SCAN+rVV10 single point with density of states (8 atoms, 6×6×6 k-mesh, 11×11×11 k-mesh for the density of states): 35 s on 16 vCPUs (AMD EPYC)."]}}